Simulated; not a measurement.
{"formula": "PdAu2In4", "space_group": "R-3m", "property": "relaxed structure and formation energy", "method": {"name": "r²SCAN", "program": "our DFT code", "known_error": "On alloys and other crystals with few anions or none in our tests, it missed measured formation enthalpies by 0.05 eV per atom and volumes by 1.5% on average. Its competing phases and elements may have used any of our builds. Put on one zero, their energies agreed within 0.13 meV per atom in nine of ten, but about one magnetic run in fifty ended in another state."}, "notes": ["A learned potential took the relaxation's first steps, and DFT finished it. No distortion of lower symmetry was looked for, except any that an order of spins or orbitals brings, so the crystal may be unstable against one.", "The values with spin–orbit coupling rest on a further run, with no atom moved. All the others leave it out. In our tests on six compounds, our DFT code and VASP differed by 0.01 eV per atom on average in the coupling's effect on the formation energy.", "The hull is built from a list of measured and predicted phases of these elements, in the same method. Most of those were relaxed by a learned potential and then loosely by DFT, which in a few left the potential's cell as it was.", "In our tests the cohesive energies of 22 transition metals missed by 0.4 eV per atom on average, and a compound carries its elements' errors in proportion.", "The states at the Fermi level are averaged over about 0.1 eV.", "A label such as In1 counts that element's sites, in the structure's order.", "The formation energy is relative to fcc Pd (ferromagnetic in r²SCAN, unlike the real metal; the moments lower that metal by about 10 meV per Pd atom), fcc Au and tetragonal In.", "Our list of phases has no other structure of this formula, so none was compared."], "values": {"formation_energy_eV_per_atom": -0.347, "energy_above_hull_meV_per_atom": 38, "cohesive_energy_eV_per_atom": 3.28, "band_gap_eV": 0.0, "states_at_fermi_level_per_eV_per_atom": 0.38, "unenhanced_sommerfeld_coefficient_mJ_per_K2_per_mol_of_atoms": 0.91, "density_g_per_cm3": 10.2, "volume_Å3_per_atom": 22.33, "magnetic_order": "none", "formation_energy_with_spin_orbit_eV_per_atom": -0.358, "band_gap_with_spin_orbit_eV": 0.0, "states_at_fermi_level_with_spin_orbit_per_eV_per_atom": 0.38, "dimensions_of_bonding": 3, "is_polar": false, "nearest_neighbours_Å": {"Au–In": 2.75, "Pd–Au": 2.75, "Pd–In": 2.79}, "neighbours": {"Pd": "2 Au at 2.75 Å and 6 In at 2.79 Å", "Au": "1 Pd at 2.75 Å and 7 In (3 at 2.75, 3 at 2.92 and 1 at 2.97 Å)", "In1": "4 Au (3 at 2.75 and 1 at 2.97 Å) and 3 In at 3.10 Å", "In2": "3 Pd at 2.79 Å, 3 Au at 2.92 Å and 3 In at 3.52 Å"}, "lowest_mixture_of_other_formulas": [{"formula": "AuIn", "space_group": "Cmcm", "share_of_atoms": 0.429, "formation_energy_eV_per_atom": -0.28, "structure_is_from": "our own calculations"}, {"formula": "Pd2In3", "space_group": "P-3m1", "share_of_atoms": 0.357, "formation_energy_eV_per_atom": -0.556, "structure_is_from": "the Materials Project"}, {"formula": "AuIn2", "space_group": "Fm-3m", "share_of_atoms": 0.214, "formation_energy_eV_per_atom": -0.312, "structure_is_from": "the Materials Project"}], "energy_above_that_mixture_meV_per_atom": 38}, "structure": {"cell": {"a": 4.334, "c": 28.826}, "sites": [["Pd", "3a", 0, 0, 0], ["Au", "6c", 0, 0, 0.0953], ["In", "6c", 0, 0, 0.1984], ["In", "6c", 0, 0, 0.3762]], "relaxed_in": "r²SCAN", "before_relaxation": {"source": "a calculated one from the Alexandria database", "space_group": "R-3m", "cell": {"a": 4.362, "c": 29.351}, "sites": [["Pd", "3a", 0, 0, 0], ["Au", "6c", 0, 0, 0.0948], ["In", "6c", 0, 0, 0.1982], ["In", "6c", 0, 0, 0.3762]]}}, "notes_on_the_results": {"notes": ["The relaxed crystal is itself among the listed phases, one from Alexandria.", "No lower state came from starting with parallel spins."]}, "run_times": {"relaxation_and_ground_state": ["The learned potential PET-MAD, first guess at the structure, which DFT may not use (7 atoms): 6 s on 4 vCPUs (AMD EPYC).", "Our DFT code, r²SCAN single point, 5 runs (7 atoms): from 12 s (64 k-points, spin-polarised) to 23 s (256 k-points, spin-polarised, light settings) on 4 vCPUs (Intel Xeon), summing to 92 s.", "Our DFT code, r²SCAN relaxation (7 atoms, 338 k-points, 5 steps): 10 s on 16 vCPUs (Intel Xeon).", "Our DFT code, r²SCAN single point with band energies (7 atoms, 392 k-points, bands at 156 k-points): 47 s on 4 vCPUs (Intel Xeon).", "Our DFT code, r²SCAN single point with density of states (7 atoms, 121 k-points, 968-point k-mesh for the density of states): 24 s on 4 vCPUs (Intel Xeon).", "Our DFT code, r²SCAN+SOC single point with density of states (7 atoms, 121 k-points, 968-point k-mesh for the density of states): 24 s on 16 vCPUs (Intel Xeon).", "Together these used 20 vCPU-minutes."]}}